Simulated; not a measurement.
{"formula": "Sc4NiRu3", "space_group": "P4/mmm", "property": "relaxed structure and formation energy", "method": {"name": "r²SCAN", "program": "dft", "known_error": "On magnetic metals in our tests, it missed measured formation enthalpies by 0.08 eV per atom and volumes by 2% on average. Its competing phases and elements may have used any of our builds. Put on one zero, their energies agreed within 0.13 meV per atom in nine of ten, but about one magnetic run in fifty ended in another state."}, "notes": ["A learned potential took the relaxation's first steps, and DFT finished it. No distortion of lower symmetry was looked for, except any that an order of spins or orbitals brings, so the crystal may be unstable against one.", "The hull is built from a list of measured and predicted phases of these elements, in the same method. Most of those were relaxed by a learned potential and then loosely by DFT, which in a few left the potential's cell as it was.", "In our tests the cohesive energies of 22 transition metals missed by 0.4 eV per atom on average, and a compound carries its elements' errors in proportion.", "The states at the Fermi level are averaged over about 0.1 eV.", "A label such as Ru1 counts that element's sites, in the structure's order.", "The formation energy is relative to hcp Sc (ferromagnetic in r²SCAN, unlike the real metal; the moments lower that metal by about 40 meV per Sc atom), ferromagnetic fcc Ni and hcp Ru.", "Our list of phases has no other structure of this formula, so none was compared."], "caution": "Some of these results are doubtful; see the notes after them.", "values": {"formation_energy_eV_per_atom": -0.587, "energy_above_hull_meV_per_atom": 0, "cohesive_energy_eV_per_atom": 5.54, "band_gap_eV": 0.0, "states_at_fermi_level_per_eV_per_atom": 0.43, "unenhanced_sommerfeld_coefficient_mJ_per_K2_per_mol_of_atoms": 1.01, "density_g_per_cm3": 6.98, "volume_Å3_per_atom": 16.1, "magnetic_order": "antiferromagnetic", "kind_of_order_is_decided_in_this_method": true, "net_moment_μB_per_formula_unit": 0.0, "dimensions_of_bonding": 3, "is_polar": false, "nearest_neighbours_Å": {"Sc–Ru": 2.75, "Sc–Ni": 2.76}, "neighbours": {"Sc": "6 Ru (4 at 2.75 and 2 at 2.76 Å), 2 Ni at 2.76 Å and 6 Sc (1 at 3.16, 4 at 3.18 and 1 at 3.21 Å)", "Ni": "8 Sc at 2.76 Å and 6 Ru at 3.18 Å", "Ru1": "8 Sc at 2.75 Å, 4 Ru at 3.18 Å and 2 Ni at 3.18 Å", "Ru2": "8 Sc at 2.76 Å, 4 Ni at 3.18 Å and 2 Ru at 3.18 Å", "Ru3": "8 Sc at 2.75 Å and 6 Ru at 3.18 Å"}, "lowest_mixture_of_other_formulas": [{"formula": "Sc6NiRu5", "space_group": "Immm", "share_of_atoms": 0.5, "formation_energy_eV_per_atom": -0.58, "structure_is_from": "Alexandria"}, {"formula": "Sc3NiRu2", "space_group": "P4/mmm", "share_of_atoms": 0.5, "formation_energy_eV_per_atom": -0.587, "structure_is_from": "OQMD"}], "energy_above_that_mixture_meV_per_atom": -3}, "structure": {"cell": {"a": 4.497, "c": 6.368}, "sites": [["Sc", "4i", 0, 0.5, 0.2516], ["Ni", "1a", 0, 0, 0], ["Ru", "1b", 0, 0, 0.5], ["Ru", "1c", 0.5, 0.5, 0], ["Ru", "1d", 0.5, 0.5, 0.5]], "relaxed_in": "r²SCAN", "before_relaxation": {"source": "a calculated one from the Alexandria database", "space_group": "P4/mmm", "cell": {"a": 4.534, "c": 6.396}, "sites": [["Sc", "4i", 0, 0.5, 0.253], ["Ni", "1a", 0, 0, 0], ["Ru", "1b", 0, 0, 0.5], ["Ru", "1c", 0.5, 0.5, 0], ["Ru", "1d", 0.5, 0.5, 0.5]]}}, "notes_on_the_results": {"notes": ["The relaxed crystal is itself among the listed phases, one from Alexandria.", "DFT often gives a metal weak moments that the real one lacks, so this one's may not be real."]}, "run_times": {"relaxation_and_ground_state": ["The learned potential PET-OMat, first guess at the structure, which DFT may not use (8 atoms): 7 s on 4 vCPUs (AMD EPYC).", "r²SCAN single point, 7 runs: from 7 s (8 atoms, 256 k-points, light settings) to 81 s (16 atoms, 128 k-points, spin-polarised, light settings) on 4 vCPUs (AMD EPYC), summing to 3.2 min.", "r²SCAN single point, 4 runs (spin-polarised): from 20 s (16 atoms, 128 k-points, light settings) to 47 s (32 atoms, 64 k-points, light settings) on 16 vCPUs (AMD EPYC), summing to 1.9 min.", "r²SCAN relaxation, 2 runs (8 atoms, spin-polarised, 4 steps): 10 s (256 k-points) and 19 s (640 k-points) on 16 vCPUs (AMD EPYC).", "r²SCAN single point with band energies (16 atoms, 320 k-points, bands at 100 k-points, spin-polarised): 34 s on 16 vCPUs (AMD EPYC).", "Together these used 60 vCPU-minutes."]}}